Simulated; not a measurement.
{"reaction": "Ge(SiH3)Cl3 → GeCl3 + SiH3", "what": "Loss of SiH3 from trichloro(silyl)germane as a radical, in the gas", "ligands": {"SiH3": "silyl"}, "about": "Each species is calculated as one uncharged molecule in vacuum, in its lowest form found, whatever its form in a real solid, liquid or vapour. Molecules are chosen to fill series, and some have never been made.", "series": ["Loss of SiH3 from M(SiH3)Cl3 as a radical, in the gas", "Loss of X from GeCl3X as a radical, in the gas", "Loss of SiH3 from Ge(SiH3)Z3 as a radical, in the gas"], "method": {"program": "The DFT code, in Gaussian basis sets, with all electrons and scalar relativity (X2C).", "structures": "Shapes, conformers and spins were searched with the learned potential OrbMol-v2. The lowest few of each spin were then relaxed in PBE0-D3(BJ), which also gave the harmonic vibrations. That used x2c-TZVPPall on C and H, and the energies' basis on other atoms.", "energies": "Single points on those structures, each with a search for lower electronic states, in x2c-TZVPPall (quadruple zeta from K on) with added diffuse functions, and with no counterpoise correction. Open shells are unrestricted, and so is a singlet where that lowers it. Each species has the spin that is lowest in ωB97M-V, which is the main method. ωB97M(2) is a double hybrid.", "CCSD(T)": "On restricted Hartree–Fock orbitals, in x2c-TZVPPall, plus MP2's change on going to x2c-QZVPPall with added diffuse functions. Hf to Hg instead have cc-pwCVTZ-PP and cc-pwCVQZ-PP, with core potentials. The valence is correlated, with any shells just under it, and the rest is frozen. It isn't extrapolated to a complete basis.", "thermal_terms": "An ideal gas at 1 bar, of rigid rotors with PBE0-D3(BJ)'s unscaled harmonic vibrations. The entropy of modes under about 100 cm⁻¹ is damped by Grimme's formula. Only one conformer counts, so entropies and free energies of floppy molecules are rough. All the methods share these terms, and the spin–orbit shift.", "charges_and_bond_orders": "Intrinsic charges and spin populations come from the DFT code's own form of intrinsic atomic orbitals, and bond orders are Wiberg–Mayer indices in similar orbitals.", "spin_orbit_coupling": "Only degenerate radicals' first-order lowering is counted, from their PBE0 orbitals, or for a free atom from the DFT code's built-in PBE atom."}, "check_against_measurements": "On 36 measured main-group bond enthalpies (nearly all to H, halogens or alkyls, and none of them to Ga or In), ωB97M-V is off by a mean of 10 kJ/mol (3.1%), and passes the marks that were set beforehand. Its changes between like molecules are 18% off, and 40 of the 40 clear ones have the right sign. The other methods' mean errors are PBE0-D3(BJ) 4.7% on 39, r²SCAN-D4 5.4% on 39, ωB97M(2) 3.3%, CCSD(T) 3.3% on 38. Cases that the two ωB97M functionals were probably fitted to don't count for those.", "check_of_the_search": "Of 139 random reactions that were searched again, with 2.5 times the effort and other random starts, 0 of 263 species and 2 of 32 saddles came out over 4 kJ/mol lower. The largest fall in a barrier was 41 kJ/mol (13%). The reaction enthalpies moved by a mean of 0.1 kJ/mol (0.04%). That leaves out 1 whose repeat hadn't ended.", "products_less_reactants": {"enthalpy_at_298_K_kJ_per_mol": {"ωB97M-V": 294.1, "PBE0-D3(BJ)": 285.3, "r²SCAN-D4": 271.2, "ωB97M(2)": 301.6, "CCSD(T)": 301.1}, "agreement": "The 5 values agree on its sign. They span 30 kJ/mol, or 10% of ωB97M-V's.", "its_parts_kJ_per_mol": {"ωB97M-V electronic energy": 303.3, "spin–orbit shift": 0.0, "PBE0-D3(BJ) zero-point energy": -11.4, "heating to 298 K": 2.2}, "PBE0-D3(BJ)_entropy_at_298_K_J_per_mol_K": 164, "ωB97M-V_Gibbs_energy_at_1_bar_kJ_per_mol": {"298 K": 245, "500 K": 211, "700 K": 177}, "D3(BJ)_dispersion's_part_of_PBE0's_value_kJ_per_mol": 9.9}, "the_broken_bond_in_PBE0-D3(BJ)": {"ligand": "SiH3", "distances_Å": {"Ge–Si": 2.377}, "bond_order": 0.89, "relaxed_force_constant_N_per_m": 160, "ligand's_intrinsic_charge_e": 0.11, "ligand's_Bader_charge_e": 0.51, "electronic_energy_to_part_the_unrelaxed_fragments_kJ_per_mol": 295, "their_relaxation_afterwards_kJ_per_mol": {"the rest": -1, "the ligand": 0}}, "ceilings_on_the_rate": {"method": "A rough ceiling, as no path was searched: the equilibrium constant, times the rate at which the two products would rejoin if every collision of hard spheres 5 Å across did so, and at most kT/h. A barrier to rejoining, a change of spin or the need to line up makes the real rate lower, perhaps by powers of ten. It's the forward rate alone, in the high-pressure limit, so a small molecule at a reactor's pressure can be far slower, and a surface far faster. The rates aren't checked against measurements, and an error of 10 kJ/mol changes one 8-fold at 300 °C. The methods share their entropies, whose error can be tenfold too, and isn't in the spread.", "200 °C": {"log10_of_the_rate_per_s": {"ωB97M-V": -13.9, "PBE0-D3(BJ)": -12.9, "r²SCAN-D4": -11.3, "ωB97M(2)": -14.7, "CCSD(T)": -14.6}, "spread_across_methods_in_powers_of_ten": 3.3, "in_ωB97M-V": {"set_by": "the products' parting", "ΔH_kJ_per_mol": 292, "log10_of_the_prefactor_of_exp(−ΔH/RT)_per_s": 18.4}}, "300 °C": {"log10_of_the_rate_per_s": {"ωB97M-V": -8.2, "PBE0-D3(BJ)": -7.4, "r²SCAN-D4": -6.1, "ωB97M(2)": -8.9, "CCSD(T)": -8.9}, "spread_across_methods_in_powers_of_ten": 2.8, "in_ωB97M-V": {"set_by": "the products' parting", "ΔH_kJ_per_mol": 291, "log10_of_the_prefactor_of_exp(−ΔH/RT)_per_s": 18.3}}, "400 °C": {"log10_of_the_rate_per_s": {"ωB97M-V": -4.3, "PBE0-D3(BJ)": -3.6, "r²SCAN-D4": -2.5, "ωB97M(2)": -4.8, "CCSD(T)": -4.8}, "spread_across_methods_in_powers_of_ten": 2.4, "in_ωB97M-V": {"set_by": "the products' parting", "ΔH_kJ_per_mol": 290, "log10_of_the_prefactor_of_exp(−ΔH/RT)_per_s": 18.2}}}, "species": [{"species": "Ge(SiH3)Cl3", "name": "trichloro(silyl)germane", "formula": "H3Cl3GeSi", "spin": "singlet", "starts_relaxed": {"by the learned potential": 16, "by DFT, until clearly higher": 4}, "in_PBE0-D3(BJ)": {"bonds_to_the_centre": [{"ligand": "SiH3", "count": 1, "distances_Å": {"Ge–Si": 2.377}, "bond_order": 0.89, "relaxed_force_constant_N_per_m": 160, "ligand's_intrinsic_charge_e": 0.11}, {"ligand": "Cl", "count": 3, "distances_Å": {"Ge–Cl": 2.142}, "bond_order": 0.88, "relaxed_force_constant_N_per_m": 243, "ligand's_intrinsic_charge_e": -0.3}], "angles_degrees": {"Cl–Ge–Cl": [107], "Cl–Ge–Si": [112]}, "centre's_charge_e": {"intrinsic": 0.78, "Bader": 1.11}, "dipole_moment_D": 3.04, "highest_filled_level_eV": -8.7, "orbital_gap_eV": 6.96, "zero_point_energy_kJ_per_mol": 76.6, "entropy_at_298_K_J_per_mol_K": 389, "strongest_harmonic_infrared_bands_[cm⁻¹,km/mol]": [[425, 206], [842, 279], [926, 71], [2236, 33], [2263, 87]], "atoms_Å": "Ge 0.000 0.000 0.000; Si -1.368 -1.461 -1.281; H -0.466 -2.243 -2.157; H -2.091 -2.327 -0.324; H -2.294 -0.612 -2.064; Cl -1.154 1.210 1.339; Cl 1.416 -1.073 1.197; Cl 1.122 1.340 -1.238"}}, {"species": "GeCl3", "name": "germanium trichloride", "formula": "Cl3Ge", "spin": "doublet", "⟨S²⟩_in_ωB97M-V": 0.754, "starts_relaxed": {"by the learned potential": 16, "by DFT, until clearly higher": 3}, "in_PBE0-D3(BJ)": {"bonds_to_the_centre": [{"ligand": "Cl", "count": 3, "distances_Å": {"Ge–Cl": 2.149}, "bond_order": 0.96, "relaxed_force_constant_N_per_m": 230, "ligand's_intrinsic_charge_e": -0.26}], "angles_degrees": {"Cl–Ge–Cl": [109]}, "centre's_charge_e": {"intrinsic": 0.78, "Bader": 1.49}, "centre's_intrinsic_spin_population": 0.59, "dipole_moment_D": 1.15, "highest_filled_level_eV": -7.64, "orbital_gap_eV": 2.95, "zero_point_energy_kJ_per_mol": 9.8, "entropy_at_298_K_J_per_mol_K": 336, "strongest_harmonic_infrared_bands_[cm⁻¹,km/mol]": [[128, 3], [162, 4], [379, 9], [418, 183]], "atoms_Å": "Ge 0.000 0.000 0.000; Cl 1.586 -1.138 -0.899; Cl 0.638 2.044 0.179; Cl -0.378 -0.783 1.965"}}, {"species": "SiH3", "name": "silyl radical", "formula": "H3Si", "smiles": "[SiH3]", "spin": "doublet", "⟨S²⟩_in_ωB97M-V": 0.751}], "run_times": ["search over shapes, conformers and spins, with the learned potential OrbMol-v2, 3 runs (4 to 8 atoms): 11 to 29 s each on 4 vCPUs (AMD EPYC).", "PBE0-D3(BJ) relaxations and vibrations, in the DFT code, 3 runs (4 to 8 atoms): 9 to 543 s each on 4 vCPUs (AMD EPYC).", "single points in four functionals, with PBE0's charges and bond orders, in the DFT code, 3 runs (4 to 8 atoms): 11 to 87 s each on 4 vCPUs (AMD EPYC).", "CCSD(T) in a triple-zeta basis, and MP2 in a quadruple-zeta one, in the DFT code (8 atoms): 35 s on 16 vCPUs (AMD EPYC).", "CCSD(T) in a triple-zeta basis, and MP2 in a quadruple-zeta one, in the DFT code (4 atoms): 48 s on 8 vCPUs (AMD EPYC).", "CCSD(T) in a triple-zeta basis, and MP2 in a quadruple-zeta one, in the DFT code (4 atoms): 4 s on 4 vCPUs (AMD EPYC).", "PBE0-D3(BJ) single points of the two unrelaxed fragments, in the DFT code (4 atoms): 9 s on 4 vCPUs (AMD EPYC)."]}